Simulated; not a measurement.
{"formula": "Hf2InC", "space_group": "P6_3/mmc", "property": "relaxed structure and ground state", "method": {"name": "BEEF-vdW", "program": "VASP 6.6.1", "in_general": "The crystal is relaxed with density functional theory in VASP, a plane-wave PAW code, using BEEF-vdW, a nonlocal van der Waals functional that was trained on molecules, solids and surfaces, with spin. DFT starts from a learned potential's guess (PET-MAD or PET-OMat) where that lies near the starting structure, and from the starting structure too where the guess goes far. A few collinear magnetic orders are tried wherever a moment survives, and the relaxation keeps the starting symmetry unless such an order lowers it. All this is at 0 K, for perfectly ordered crystals, without zero-point energy, spin–orbit coupling or a Hubbard U. VASP gives the energies, forces and stresses, and our own optimiser moves the atoms and the cell, with the stress corrected for the finite cutoff."}, "structure": {"cell": {"a": 3.327, "c": 14.912}, "sites": [["Hf", "4f", "1/3", "2/3", 0.5819], ["In", "2c", "1/3", "2/3", 0.25], ["C", "2a", 0, 0, 0]], "relaxed_in": "BEEF-vdW", "starting_structure": "a calculated one from the Materials Project", "before_relaxation": {"space_group": "P6_3/mmc", "cell": {"a": 3.31, "c": 14.773}, "sites": [["Hf", "4f", "1/3", "2/3", 0.5823], ["In", "2c", "1/3", "2/3", 0.25], ["C", "2a", 0, 0, 0]]}}, "values": {"volume_Å3_per_atom": 17.87, "density_g_per_cm3": 11.24, "formation_energy_eV_per_atom": -0.667, "band_gap_eV": 0.0, "magnetic_order": "none"}, "notes_on_the_results": {"notes": ["Relaxed Hf₂InC: space group P6_3/mmc, 8 atoms in the primitive cell, 17.87 Å³ per atom, 11.24 g/cm³", "Neighbours: Hf has 3 C at 2.28 Å, 9 Hf (3 at 3.11 and 6 at 3.33 Å) and 3 In at 3.16 Å. In has 6 Hf at 3.16 Å and 6 In at 3.33 Å [anticuboctahedron]. C has 6 Hf at 2.28 Å [CHf₆ octahedron, angles 86 to 94°].", "Formation energy: −0.667 eV per atom, from hcp Hf (space group P6_3/mmc), tetragonal In (space group I4/mmm) and graphite (space group P6_3/mmc).", "Magnetism: no moments. No lower state came from starting with parallel spins.", "Band gap (BEEF-vdW): none, so it is a metal. The density of states at the Fermi level, averaged over about 0.1 eV, is 0.26 per eV per atom."]}, "run_times": {"this_calculation": ["VASP, BEEF-vdW single point, 4 runs (8 atoms): from 35 s (72 k-points, spin-polarised, light settings) to 63 s (432 k-points) on 16 vCPUs, summing to 3.2 min.", "The learned potential PET-OMat, finite-difference Hessian to precondition DFT's relaxation, 2 runs (8 atoms): 8 s each on 4 vCPUs (AMD EPYC).", "VASP, BEEF-vdW relaxation, 2 runs (8 atoms): 4.0 min (432 k-points, 3 steps) and 4.7 min (162 k-points, 4 steps) on 16 vCPUs.", "VASP, BEEF-vdW single point with band energies (8 atoms, 432 k-points, bands at 96 k-points): 2.3 min on 16 vCPUs (Intel Xeon).", "Together these used 3.8 vCPU-hours."]}}